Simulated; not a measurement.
{"material": "amorphous SiO₂/largely crystalline HfO₂ with an oxide layer of 50% Rb and 50% Tb", "family": "dipole layers between amorphous silica and largely crystalline hafnia", "design": {"dopant": "Rb", "codopant": "Tb", "share": 50}, "added_cations_1e14_per_cm2": {"Rb": 3.63, "Tb": 3.63}, "method": "Learned potentials made this structure. NEP89 quenched the two films, and PET-MAD relaxed them, and then, with every mass set to 25 u, melted the middle of the stack at 5000 K, held it at 3200 K for 4.5 ps, cooled it to 1400 K in 9 ps and then to 100 K, and relaxed it. r²SCAN in our DFT code at 500 eV (PAW, Γ point, dipole correction) then relaxed it for up to 12 steps, towards 0.12 eV/Å. Atoms tagged 0 stayed where the potentials put them, and those tagged 2 moved as one body. The undoped stacks' and crystalline oxides' values were calculated beforehand in our DFT code, with the same PAW files. A threshold shift is the vacuum step of a blank, which is the same stack with a layer of HfO₂, less this stack's. The learned potential is poor for open 4f shells, so it melted Y in place of Tb, and only the DFT relaxation tells the two apart. There Tb is trivalent, with its 4f electrons held in the core, so their levels are left out of the gap.", "check_against_measurements": "This method missed its check: for six elements, differences between mean shifts were 0.32 V off, where 0.25 was allowed and predicting no change gives 0.44. That supports a large change's direction, and not its size. The other quantities are unchecked. No measured shift was compared for Rb. No measured shift was compared for Tb.", "limits": "There is no silicon channel, gate metal or fixed charge, and the layer was put at the interface by hand. The potentials have no explicit long-range electrostatics. PET-MAD's energies favour large dipoles more than r²SCAN's do, so it probably exaggerates differences between layers. The slab's free faces can set its gap. The melt's height is fixed by an assumed volume for each oxide, which the added thickness mostly repeats.", "note": "This is one small glass. Its step scatters from glass to glass by 0.6 to 1.2 V, depending on the layer, so only the mean of many is a prediction. A state's shares are as our DFT code divides it among the atoms, and another division would give other shares.", "caution": "Some of these results are doubtful; see the notes after them.", "zero_of_the_shifts": "The blank only adds HfO₂ to HfO₂, which should shift nothing, yet its vacuum step lies 0.26 ± 0.05 V from that of the stack with no layer, for an unknown cause. So the zero of these shifts is unsure by about that much, and those from the blank were mostly more negative than the measured ones.", "threshold_shift_of_all_cells_V": {"mean": -1.155, "standard_error": 0.095, "cells": 125, "mean_from_the_stack_with_no_layer": -0.887}, "r2SCAN": {"vacuum_step_hafnia_less_silica_eV": -1.028, "slab_gap_eV": 3.956, "highest_filled_state_shares": {"Si": 0.03, "O": 0.95, "Hf": 0.0, "Rb": 0.01, "Tb": 0.0}, "lowest_empty_state_shares": {"Si": 0.01, "O": 0.5, "Hf": 0.21, "Rb": 0.06, "Tb": 0.23}, "threshold_shift_V": -0.577, "largest_force_left_eV_per_angstrom": 0.54, "dopants": {"Rb": {"effective_coordination_number": 5.87, "oxygen_bond_angstrom": 2.929, "share_of_its_oxygens_on_Si": 0.48, "share_of_its_oxygens_on_Hf": 0.52}, "Tb": {"effective_coordination_number": 5.31, "oxygen_bond_angstrom": 2.262, "share_of_its_oxygens_on_Si": 0.3, "share_of_its_oxygens_on_Hf": 0.78}}, "Si_O_Si_bridges": 44, "oxygens_on_one_Si": 8, "O_O_bonds": 0}, "structure_from_the_learned_potentials": {"cell_angstrom": [10.5, 10.5, 30.0], "elements": "Si Si O O Si O O Si O Si Si Si O O O O Si Si O O O O Si O O O O O Si O Si O O O O O Si O Si O Si O O O O O O O O O Si O Si Si Si Si O Si O O O O O Si Si O O O O O O Si O Hf O Hf O O O O O O O O O Hf O Hf Hf O O O O O O Hf Hf O Hf Hf O O O O O O Hf Hf O Hf Hf Hf O O Hf O Hf O O Hf O Hf O O Hf Hf O Hf O O O O O O Hf O O O O Hf O Hf O O Rb Tb Rb O O Tb Tb O Rb O Tb O O Rb O O", "tags": "0110000100011010001011010101101001010110101110000001011100011110110101012221211111212112122112121111211222211121222122222222121122211122112211111111111111111111", "positions_angstrom": [[4.136, 7.156, 6.612], [9.693, 0.097, 13.938], [8.847, 4.043, 13.682], [8.192, 3.64, 8.931], [0.783, 10.255, 6.264], [3.46, 0.611, 9.296], [5.888, 6.121, 8.831], [3.822, 6.162, 11.886], [10.328, 5.417, 8.209], [1.398, 2.364, 6.758], [1.23, 7.497, 6.183], [7.634, 8.425, 13.034], [0.657, 0.019, 13.206], [1.045, 3.868, 6.334], [4.528, 2.389, 10.782], [9.166, 0.664, 9.129], [3.33, 0.616, 7.689], [4.938, 7.411, 9.228], [3.959, 8.958, 14.108], [4.761, 0.127, 7.15], [6.732, 2.702, 14.07], [0.616, 0.631, 10.519], [5.347, 4.935, 7.809], [4.774, 10.26, 11.602], [4.253, 4.158, 8.718], [8.974, 9.184, 13.533], [7.31, 9.97, 7.365], [1.356, 6.566, 10.115], [1.358, 10.487, 11.76], [4.71, 5.647, 6.493], [8.632, 3.758, 10.477], [0.608, 2.029, 8.139], [0.932, 1.259, 5.629], [2.644, 0.956, 11.864], [3.703, 7.352, 8.171], [4.723, 5.961, 13.17], [5.804, 9.42, 7.434], [5.854, 4.607, 11.015], [8.971, 6.923, 11.024], [8.168, 1.87, 6.984], [10.38, 1.641, 9.54], [9.794, 10.191, 6.861], [8.913, 1.29, 13.207], [7.774, 2.968, 11.612], [2.366, 6.712, 12.478], [0.265, 6.257, 5.74], [1.03, 7.616, 7.813], [5.348, 8.243, 6.366], [2.071, 10.156, 7.283], [5.714, 8.797, 8.937], [7.937, 3.423, 7.357], [10.084, 2.988, 10.417], [8.584, 0.428, 7.608], [3.919, 0.908, 10.831], [4.552, 3.965, 10.363], [1.296, 7.384, 11.494], [6.418, 3.913, 7.18], [10.377, 4.962, 6.647], [2.784, 7.264, 5.756], [3.337, 4.747, 11.163], [1.643, 8.947, 11.372], [8.67, 5.332, 10.963], [7.766, 7.874, 11.501], [0.256, 6.779, 8.978], [4.879, 9.973, 13.247], [4.376, 7.224, 10.747], [2.973, 2.084, 7.059], [9.435, 7.472, 9.574], [0.846, 8.879, 5.413], [10.26, 7.16, 12.023], [8.918, 4.305, 6.402], [8.145, 2.692, 13.22], [3.682, 0.387, 24.523], [10.301, 7.385, 23.059], [6.168, 2.136, 22.759], [9.372, 5.581, 20.371], [6.165, 5.635, 22.766], [2.577, 7.255, 19.703], [0.08, 5.727, 18.749], [4.032, 3.362, 15.546], [8.455, 8.422, 16.432], [5.918, 7.65, 16.9], [0.916, 9.133, 22.767], [0.939, 7.691, 17.087], [0.914, 5.636, 22.772], [7.342, 6.766, 15.778], [1.912, 9.914, 20.032], [2.388, 2.136, 24.151], [6.191, 3.608, 19.406], [8.93, 3.884, 24.528], [8.891, 2.141, 22.564], [4.466, 0.356, 16.802], [10.009, 0.533, 20.983], [3.644, 2.142, 22.567], [4.516, 8.966, 18.572], [10.301, 3.885, 23.056], [4.512, 4.77, 16.843], [6.142, 5.164, 15.691], [8.952, 2.201, 20.258], [6.247, 7.674, 18.926], [6.166, 9.134, 22.764], [10.288, 7.345, 20.975], [4.978, 3.818, 20.91], [3.642, 9.133, 22.57], [3.679, 3.885, 24.526], [8.888, 5.634, 22.571], [2.387, 5.634, 24.156], [3.646, 9.106, 20.386], [3.024, 4.665, 18.511], [5.665, 0.422, 18.53], [2.387, 9.134, 24.154], [0.128, 9.264, 20.4], [8.93, 0.388, 24.518], [8.928, 7.385, 24.529], [7.636, 9.134, 24.152], [3.349, 6.48, 16.589], [10.304, 0.386, 23.051], [6.489, 3.884, 24.577], [3.639, 5.634, 22.569], [7.638, 2.136, 24.148], [3.678, 7.384, 24.524], [5.054, 0.386, 23.053], [6.491, 0.387, 24.577], [1.239, 3.884, 24.583], [9.574, 7.36, 17.713], [7.636, 5.634, 24.154], [7.506, 6.98, 13.802], [5.379, 1.847, 15.614], [1.241, 0.386, 24.577], [1.238, 7.387, 24.587], [6.488, 7.386, 24.58], [7.047, 9.541, 18.75], [5.114, 7.507, 20.772], [4.73, 0.275, 20.458], [5.05, 3.885, 23.052], [8.89, 9.131, 22.569], [10.234, 3.804, 20.923], [8.914, 5.896, 16.487], [0.916, 2.137, 22.764], [5.051, 7.383, 23.053], [5.584, 5.573, 18.741], [1.946, 6.325, 18.116], [8.115, 6.888, 19.228], [8.065, 4.141, 19.723], [0.674, 7.562, 14.546], [8.737, 0.04, 17.305], [2.197, 2.2, 20.04], [4.781, 0.885, 14.011], [6.41, 9.378, 13.338], [6.538, 4.882, 13.076], [3.934, 5.634, 20.358], [9.622, 1.702, 18.551], [2.191, 3.292, 13.39], [5.294, 2.958, 17.774], [4.083, 8.673, 16.269], [9.824, 9.166, 18.679], [9.873, 0.358, 15.481], [9.134, 3.325, 16.369], [6.906, 1.109, 16.829], [6.983, 1.748, 19.706]]}, "structure_after_r2SCAN": {"cell_angstrom": [10.5, 10.5, 30.0], "elements": "Si Si O O Si O O Si O Si Si Si O O O O Si Si O O O O Si O O O O O Si O Si O O O O O Si O Si O Si O O O O O O O O O Si O Si Si Si Si O Si O O O O O Si Si O O O O O O Si O Hf O Hf O O O O O O O O O Hf O Hf Hf O O O O O O Hf Hf O Hf Hf O O O O O O Hf Hf O Hf Hf Hf O O Hf O Hf O O Hf O Hf O O Hf Hf O Hf O O O O O O Hf O O O O Hf O Hf O O Rb Tb Rb O O Tb Tb O Rb O Tb O O Rb O O", "tags": "0110000100011010001011010101101001010110101110000001011100011110110101012221211111212112122112121111211222211121222122222222121122211122112211111111111111111111", "positions_angstrom": [[4.136, 7.156, 6.612], [9.623, 0.151, 13.836], [9.369, 3.657, 13.769], [8.192, 3.64, 8.931], [0.783, 10.255, 6.264], [3.46, 0.611, 9.296], [5.888, 6.121, 8.831], [3.827, 6.18, 11.87], [10.328, 5.417, 8.209], [1.398, 2.364, 6.758], [1.23, 7.497, 6.183], [7.746, 8.374, 13.039], [0.49, 0.331, 12.969], [1.045, 3.868, 6.334], [4.516, 2.404, 10.784], [9.166, 0.664, 9.129], [3.33, 0.616, 7.689], [4.938, 7.411, 9.228], [4.004, 9.103, 14.091], [4.761, 0.127, 7.15], [6.827, 2.96, 14.118], [0.796, 0.57, 10.29], [5.347, 4.935, 7.809], [4.895, 10.326, 11.606], [4.253, 4.158, 8.718], [9.098, 9.143, 13.486], [7.31, 9.97, 7.365], [1.359, 6.594, 10.123], [1.352, 10.532, 11.668], [4.71, 5.647, 6.493], [8.638, 3.738, 10.488], [0.608, 2.029, 8.139], [0.932, 1.259, 5.629], [2.692, 0.904, 11.869], [3.703, 7.352, 8.171], [4.744, 5.966, 13.138], [5.804, 9.42, 7.434], [5.879, 4.607, 10.963], [8.995, 6.899, 11.03], [8.168, 1.87, 6.984], [10.395, 1.623, 9.517], [9.794, 10.191, 6.861], [8.475, 1.077, 13.237], [7.81, 3.046, 11.704], [2.385, 6.723, 12.479], [0.265, 6.257, 5.74], [1.03, 7.616, 7.813], [5.348, 8.243, 6.366], [2.071, 10.156, 7.283], [5.714, 8.797, 8.937], [7.937, 3.423, 7.357], [10.07, 2.923, 10.441], [8.584, 0.428, 7.608], [3.959, 0.906, 10.824], [4.558, 3.971, 10.354], [1.271, 7.366, 11.529], [6.418, 3.913, 7.18], [10.377, 4.962, 6.647], [2.784, 7.264, 5.756], [3.352, 4.766, 11.153], [1.564, 8.948, 11.49], [8.685, 5.312, 10.967], [7.789, 7.853, 11.493], [0.256, 6.779, 8.978], [5.028, 10.029, 13.248], [4.377, 7.251, 10.743], [2.973, 2.084, 7.059], [9.444, 7.468, 9.584], [0.846, 8.879, 5.413], [10.26, 7.086, 12.062], [8.918, 4.305, 6.402], [8.228, 2.666, 13.297], [4.083, 0.549, 24.472], [10.703, 7.546, 23.008], [6.569, 2.297, 22.708], [9.712, 5.735, 20.355], [6.567, 5.796, 22.715], [2.901, 7.438, 19.629], [0.4, 5.869, 18.733], [4.139, 3.43, 15.577], [8.731, 8.439, 16.343], [6.237, 7.774, 16.885], [1.318, 9.295, 22.716], [1.136, 7.634, 16.88], [1.315, 5.798, 22.721], [7.566, 6.768, 15.781], [2.23, 10.047, 19.978], [2.79, 2.298, 24.1], [6.552, 3.767, 19.326], [9.331, 4.046, 24.477], [9.292, 2.302, 22.512], [4.683, 0.5, 16.847], [10.36, 0.698, 20.912], [4.045, 2.304, 22.516], [4.862, 9.113, 18.566], [10.702, 4.047, 23.005], [4.716, 4.852, 16.81], [6.24, 5.292, 15.575], [9.304, 2.364, 20.204], [6.57, 7.803, 18.916], [6.568, 9.296, 22.713], [10.668, 7.499, 20.936], [5.371, 3.972, 20.846], [4.043, 9.295, 22.519], [4.081, 4.046, 24.474], [9.289, 5.796, 22.52], [2.789, 5.796, 24.105], [3.965, 9.255, 20.365], [3.243, 4.793, 18.469], [5.981, 0.554, 18.52], [2.789, 9.295, 24.103], [0.431, 9.408, 20.33], [9.332, 0.549, 24.467], [9.33, 7.547, 24.478], [8.038, 9.295, 24.101], [3.66, 6.643, 16.588], [10.706, 0.547, 23.0], [6.89, 4.045, 24.526], [4.04, 5.796, 22.518], [8.04, 2.298, 24.097], [4.08, 7.546, 24.473], [5.456, 0.547, 23.002], [6.892, 0.549, 24.526], [1.64, 4.045, 24.532], [9.822, 7.42, 17.636], [8.038, 5.795, 24.103], [7.708, 6.914, 13.777], [5.583, 1.971, 15.652], [1.643, 0.548, 24.526], [1.64, 7.549, 24.536], [6.89, 7.547, 24.529], [7.378, 9.667, 18.713], [5.442, 7.641, 20.734], [5.058, 0.425, 20.442], [5.452, 4.046, 23.001], [9.292, 9.293, 22.518], [10.615, 3.954, 20.866], [8.966, 5.827, 16.675], [1.318, 2.298, 22.713], [5.453, 7.544, 23.002], [5.871, 5.71, 18.68], [2.238, 6.496, 18.066], [8.428, 7.053, 19.277], [8.388, 4.295, 19.774], [1.249, 8.316, 14.476], [9.009, 0.174, 17.27], [2.571, 2.324, 20.006], [5.099, 0.924, 14.04], [6.471, 9.25, 13.376], [6.576, 4.942, 13.046], [4.237, 5.758, 20.303], [9.931, 1.874, 18.467], [2.213, 3.298, 13.368], [5.592, 3.102, 17.713], [4.421, 8.797, 16.269], [10.191, 9.238, 18.582], [9.997, 0.43, 15.337], [10.362, 3.537, 16.308], [7.137, 1.185, 16.786], [7.326, 1.894, 19.624]]}, "notes_on_the_results": {"known_limit": "Where our DFT code holds a lanthanide's 4f shell in the core, it uses pslibrary's PAW files with an added f projector. That projector was set by agreement with VASP, so a repeat in VASP isn't wholly independent. "}, "run_times": ["melt and quench of 2 cells with the learned potential PET-MAD, 64 runs (160 atoms): 2,003 to 4,885 s each on 4 vCPUs (AMD EPYC, Intel Xeon).", "r²SCAN relaxation in our DFT code, 125 runs (160 atoms): 117 to 984 s each on 16 vCPUs (AMD EPYC, Intel Xeon).", "HSE06 single point in our DFT code, 4 runs (160 atoms): 508 to 634 s each on 16 vCPUs (AMD EPYC)."]}